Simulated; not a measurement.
{"formula": "VGa2Al8", "space_group": "C2/m", "property": "electric field gradients and quadrupole couplings", "method": {"name": "r²SCAN", "program": "dft", "known_error": "In our tests on 74 crystals, none a known magnet or with a U, 83 quadrupole couplings lay typically 10% from the measured ones, but small ones can be far off, and in four salts with nearly degenerate d orbitals Fe's Mössbauer splittings were mostly 1.6 to 3 times too large."}, "notes": ["The gradients are for atoms at rest. Vzz is the tensor's principal value of largest size. A coupling is the size of eQVzz/h, for the isotope's tabulated quadrupole moment Q (Stone, IAEA, INDC(NDS)-0833, 2021). A site's number counts its element's sites in the structure's order.", "The gradients are those of the magnetic state, whose order, uneven filling of the orbitals or slight distortion can give a site a gradient or an asymmetry that the structure's symmetry forbids. Where it makes a site's atoms differ, the largest is given. An NQR line leaves out the hyperfine field of that order, which would split it.", "The remaining notes are on the crystal's structure and ground state.", "r²SCAN can give a metal moments that are too large, or that the real one lacks, and can choose the wrong order."], "caution": "Some of these results are doubtful; see the notes after them.", "values": {"sites": {"V": {"Vzz_1e21_V_per_m2": 2.32, "asymmetry": 0.47, "isotope": "51V", "quadrupole_coupling_size_MHz": 2.92, "highest_NQR_line_MHz": 0.612}, "Ga": {"Vzz_1e21_V_per_m2": 1.2, "asymmetry": 0.85, "isotope": "69Ga", "quadrupole_coupling_size_MHz": 4.96, "highest_NQR_line_MHz": 2.76}, "Al1": {"Vzz_1e21_V_per_m2": -1.46, "asymmetry": 0.95, "Vzz_axis": "along its bonds to Al and V", "isotope": "27Al", "quadrupole_coupling_size_MHz": 5.18, "highest_NQR_line_MHz": 1.38}, "Al2": {"Vzz_1e21_V_per_m2": -2.27, "asymmetry": 0.69, "Vzz_axis": "along its bonds to Al and V", "isotope": "27Al", "quadrupole_coupling_size_MHz": 8.03, "highest_NQR_line_MHz": 2.24}, "Al3": {"Vzz_1e21_V_per_m2": 0.98, "asymmetry": 0.62, "Vzz_axis": "along its bonds to Al and Ga", "isotope": "27Al", "quadrupole_coupling_size_MHz": 3.47, "highest_NQR_line_MHz": 0.977}, "Al4": {"Vzz_1e21_V_per_m2": 1.35, "asymmetry": 0.32, "Vzz_axis": "at 47° to its shortest bond (to Al)", "isotope": "27Al", "quadrupole_coupling_size_MHz": 4.77, "highest_NQR_line_MHz": 1.4}}}, "structure": {"cell": {"a": 14.289, "b": 3.868, "c": 6.425, "beta": 103.03}, "sites": [["V", "2a", 0, 0, 0], ["Ga", "4i", 0.2833, 0, 0.384], ["Al", "4i", 0.0903, 0, 0.4278], ["Al", "4i", 0.1782, 0, 0.895], ["Al", "4i", 0.3654, 0, 0.8389], ["Al", "4i", 0.4584, 0, 0.2753]], "relaxed_in": "r²SCAN", "starting_structure": "a calculated one from the Alexandria database"}, "ground_state": {"method": "r²SCAN", "program": "dft", "energy_above_hull_meV_per_atom": 68, "magnetic_order": "antiferromagnetic"}, "notes_on_the_results": {"notes": ["By Löwdin's projections, Al1's p orbital along the axis of Vzz holds 0.75 electrons, and the two across it 0.66 each on average; Al2's p orbital along the axis of Vzz holds 0.78 electrons, and the two across it 0.64 each on average; Al4's p orbital along the axis of Vzz holds 0.64 electrons, and the two across it 0.75 each on average. These counts move charge from anions to cations, so they compare only between sites with like neighbours, and to about 0.03 electron. In our tests an imbalance of under 0.2 electron followed the gradient poorly.", "At V and Ga, a coarser mesh of k-points may change the gradient by up to a quarter, or by 0.04 × 10²¹ V/m² where it is small.", "Where the asymmetry is near 1, Vzz's sign and axis say little."]}, "run_times": {"this_property": ["r²SCAN single point with electric field gradients, 2 runs (22 atoms, spin-polarised): 2.5 min (280 k-points) and 4.4 min (560 k-points) on 16 vCPUs (AMD EPYC).", "r²SCAN single point (22 atoms, 280 k-points, spin-polarised): 2.7 min on 16 vCPUs (AMD EPYC).", "Together these used 2.6 vCPU-hours."]}}